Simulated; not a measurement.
{"formula": "Zn3As2O6", "space_group": "Pbam", "property": "elastic stiffness", "method": {"name": "r²SCAN, from the stresses under strains of about 1% with the atoms relaxed, at 0 K", "program": "dft", "known_error": "In our tests of r²SCAN on semiconductors and insulators without moments, the bulk modulus was typically 6% from the measured one (167 crystals), and the shear modulus 4%, mostly too high (57)."}, "notes": ["The constants are the independent ones, in Voigt's notation, with x along a and y in the plane of a and b.", "The first three moduli are a polycrystal's, as Hill's means of Reuss's and Voigt's bounds, and they give the sound speeds and the Debye temperature. The hydrostatic bulk modulus is a single crystal's, in the limit of zero pressure. The minimum conductivity is Cahill's estimate of what vibrations alone would carry in the same solid fully disordered, at high temperature, and isn't the crystal's.", "An elastically stable crystal can still have unstable vibrations.", "The remaining notes are on the crystal's structure and ground state.", "The gap in r²SCAN is typically 20 to 30% too narrow, by our tests."], "values": {"bulk_modulus_GPa": 53.9, "shear_modulus_GPa": 19.5, "young_modulus_GPa": 52.2, "poisson_ratio": 0.34, "elastically_stable": true, "elastic_constants_GPa": {"C11": 52.8, "C12": 45.9, "C13": 30.1, "C22": 105, "C23": 65.5, "C33": 104, "C44": 17.7, "C55": 19.3, "C66": 25.1}, "density_g_per_cm3": 4.26, "hydrostatic_bulk_modulus_GPa": 47.3, "bulk_modulus_bounds_GPa": [47.3, 60.5], "shear_modulus_bounds_GPa": [18.5, 20.4], "universal_anisotropy_index": 0.78, "bulk_over_shear_modulus": 2.77, "young_moduli_along_x_y_z_GPa": [32.7, 47.2, 62.7], "linear_compressibilities_along_x_y_z_per_TPa": [16.9, -1.38, 5.6], "longitudinal_sound_speed_km_per_s": 4.33, "transverse_sound_speed_km_per_s": 2.14, "mean_sound_speed_km_per_s": 2.4, "debye_temperature_K": 286, "minimum_lattice_thermal_conductivity_W_per_m_K": 0.76}, "measured": ["Measured: density 4.28 g/cm³ (reinerite, calculated from X-ray cell).", "Measured: density 4.27 g/cm³ (reinerite, specific gravity)."], "structure": {"cell": {"a": 6.139, "b": 14.375, "c": 7.818}, "sites": [["Zn", "4e", 0, 0, 0.1852], ["Zn", "8i", 0.067, 0.2217, 0.2844], ["As", "4g", 0.0885, 0.6254, 0], ["As", "4h", 0.2268, 0.4017, 0.5], ["O", "4g", 0.1657, 0.0614, 0], ["O", "4h", 0.164, 0.2812, 0.5], ["O", "8i", 0.0863, 0.8957, 0.3261], ["O", "8i", 0.1524, 0.6998, 0.1748]], "relaxed_in": "r²SCAN", "starting_structure": "a measured one from the Crystallography Open Database"}, "ground_state": {"method": "r²SCAN", "program": "dft", "energy_above_hull_meV_per_atom": 0, "magnetic_order": "none"}, "run_times": {"this_property": ["r²SCAN relaxation in a fixed cell for the elastic constants, 4 runs (44 atoms, 24 k-points): from 60 s (2 steps) to 5.2 min (6 steps) on 4 vCPUs, summing to 11 min.", "r²SCAN relaxation in a fixed cell for the elastic constants, 2 runs (44 atoms, 24 k-points): 40 s (5 steps) and 42 s (6 steps) on 16 vCPUs.", "r²SCAN relaxation in a fixed cell for the elastic constants (44 atoms, 24 k-points, 6 steps): 5 s on one H100 GPU.", "Together these used 65 vCPU-minutes and 5 s of an H100."]}}